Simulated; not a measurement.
{"formula": "CsErZnSe3", "space_group": "Cmcm", "property": "relaxed structure and ground state", "method": {"name": "LAK", "program": "VASP 6.6.1", "in_general": "The crystal is relaxed with density functional theory in VASP, a plane-wave PAW code, using LAK, a meta-GGA functional, with spin. DFT starts from a learned potential's guess (PET-MAD or PET-OMat) where that lies near the starting structure, and from the starting structure too where the guess goes far. A few collinear magnetic orders are tried wherever a moment survives, and the relaxation keeps the starting symmetry unless such an order lowers it. All this is at 0 K, for perfectly ordered crystals, without zero-point energy, spin–orbit coupling, a Hubbard U or long-range dispersion forces. VASP gives the energies, forces and stresses, and our own optimiser moves the atoms and the cell, with the stress corrected for the finite cutoff.", "caveats": ["Holding 4f in the core can leave false steps in formation energy against La and Lu, which keep it in the valence. We haven't measured them in LAK. A frozen 4f shell overstates the lanthanides' contraction. In our r²SCAN tests against measured cells, insulators' volumes were typically 2% too large with Pr or Nd and 1 to 2% too small with Dy to Tm, against 0.5% too large with Y, La or Lu.", "Our PAW files hold the 4f electrons of Er in the core, as those of a trivalent ion, so its 4f moments and levels are left out unless a method treats that shell by name."]}, "notes": ["Er is calculated as trivalent, with its 4f electrons held in the core, so their moment and levels are left out.", "Holding 4f in the core can leave false steps in formation energy against La and Lu, which keep it in the valence. We haven't measured them in LAK. A frozen 4f shell overstates the lanthanides' contraction. In our r²SCAN tests against measured cells, insulators' volumes were typically 2% too large with Pr or Nd and 1 to 2% too small with Dy to Tm, against 0.5% too large with Y, La or Lu."], "values": {"volume_Å3_per_atom": 30.88, "density_g_per_cm3": 5.4, "formation_energy_eV_per_atom": -1.613, "band_gap_eV": 2.88, "least_direct_gap_eV": 2.91, "magnetic_order_without_4f_moments": "none"}, "structure": {"cell": {"a": 4.18, "b": 16.116, "c": 11}, "sites": [["Cs", "4c", 0, 0.2594, 0.25], ["Er", "4a", 0, 0, 0], ["Zn", "4c", 0, 0.5407, 0.25], ["Se", "4c", 0, 0.9472, 0.25], ["Se", "8f", 0, 0.3837, 0.557]], "relaxed_in": "LAK", "starting_structure": "a measured one from the Crystallography Open Database", "before_relaxation": {"space_group": "Cmcm", "cell": {"a": 4.117, "b": 15.816, "c": 10.857}, "sites": [["Cs", "4c", 0, 0.2589, 0.25], ["Er", "4a", 0, 0, 0], ["Zn", "4c", 0, 0.5405, 0.25], ["Se", "4c", 0, 0.9456, 0.25], ["Se", "8f", 0, 0.3819, 0.5566]]}}, "measured": ["Measured at 153 K: a = 4.117 Å, b = 15.816 Å and c = 10.857 Å (Mitchell et al., Inorganic Chemistry, 2002; COD 4317674). The relaxed volume is 4.8% larger. In the measured cell, the relaxed fractional coordinates put every atom within 0.03 Å of its measured place."], "notes_on_the_results": {"notes": ["Relaxed CsErZnSe₃: space group Cmcm, 12 atoms in the primitive cell, 30.88 Å³ per atom, 5.40 g/cm³", "Neighbours: Cs has 8 Se (2 at 3.68, 4 at 3.77 and 2 at 3.93 Å). Er has 6 Se at 2.88 Å [ErSe₆ octahedron, angles 87 to 93°]. Zn has 4 Se (2 at 2.45 and 2 at 2.58 Å) [ZnSe₄ tetrahedron, angles 107 to 120°]. Se1 has 2 Zn at 2.58 Å (108° apart), 2 Er at 2.88 Å and 2 Cs at 3.68 Å. Se2 has 1 Zn at 2.45 Å, 2 Er at 2.88 Å and 3 Cs (2 at 3.77 and 1 at 3.93 Å). The shortest Er–Zn distance is 3.52 Å.", "Formation energy: −1.613 eV per atom, from bcc Cs (space group Im-3m), hcp Er (space group P6_3/mmc, with weak ferromagnetic 5d moments in LAK), hcp Zn (space group P6_3/mmc) and trigonal Se (space group P3_121).", "Magnetism: no moments survive from a start with parallel spins. Er's 4f moment is left out, since its 4f electrons are held in the core.", "Band gap (LAK): 2.88 eV, indirect, from Γ to the zone-boundary point k = (0, 1, 0). The least direct gap is 2.91 eV, at Γ. Here k is in the reciprocal axes of the conventional cell."]}, "run_times": {"this_calculation": ["The learned potential PET-OMat, first guess at the structure, which DFT may not use (12 atoms): 10 s on 4 vCPUs (AMD EPYC).", "VASP, LAK single point, 2 runs (12 atoms): 5.8 min (20 k-points, spin-polarised, light settings) and 8.8 min (81 k-points) on 4 vCPUs (AMD EPYC).", "The learned potential PET-OMat, finite-difference Hessian to precondition DFT's relaxation (12 atoms): 15 s on 4 vCPUs (AMD EPYC).", "VASP, LAK relaxation (12 atoms, 20 k-points, 4 steps): 6.1 min on 16 vCPUs (AMD EPYC).", "VASP, LAK single point with band energies (12 atoms, 48 k-points, bands at 57 k-points): 5.5 min on 16 vCPUs (Intel Xeon).", "Together these used 4.1 vCPU-hours."]}}